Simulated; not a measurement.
{"title": "The resistivity that dilute Hf adds to Ag", "method": "Plane-wave PAW DFT in our DFT code, at 570 eV with a Fermi–Dirac smearing of 0.1 eV. In a small cell of 64 sites, r²SCAN relaxed each defect from one or more shaken starts with no symmetry, and the lowest end was searched for lower electronic and magnetic states in each functional but LAK, which is run without spin, and only where r²SCAN finds no moment. A moment that gains under 0.01 eV is dropped. That form, and up to two within 0.2 eV of it, were then relaxed with their symmetry held in a large cell of 216 sites at the crystal's own lattice, which chose between them. The resistivity is that of a lone defect in the infinite metal, to all orders in the large cell's self-consistent potential (on 4×4×4 k-points), and is averaged over its equivalent sites and orientations. One at.% is one defect for each 100 of the crystal's atoms. PBEsol, RPBE and LAK take the same structure, scaled to their own volume of the crystal. It's the cold, dilute limit, with no phonons, clusters or Kondo effect, and with no spin–orbit coupling unless that is named.", "our tests": "In our r²SCAN tests on about ten symmetric defects in six good metals, a denser mesh or a smearing of 0.04 eV changed the resistivity by at most 2%, and a cell of half the size by at most 4% (or 5% for one very weak scatterer). On 28 impurities' places, about twice as many fresh starts of the same kinds found nothing lower by more than about 0.01 eV, but other kinds of start often did. The functionals' spread is no bound on the error. Where H, B, C, N, O, F, P, S, Cl or Ar stands for a host atom, it was also searched from farther off that site. That found a lower form or pair at about one site in five, as their records say. Other guests had that search only in a few roomy hosts. About 600 of the searched sites also had a wider search in VASP, which led to a still lower form or pair at about 4% of them, so some of the rest probably have one too.", "lab check": "This method passed its lab check on elemental metals. The main method differed from the measured residual resistivities of 67 solutes and vacancies, in 12 elemental metals, by 30% on average, where our limit for passing is 35%. The 6 vacancies were off by a factor of 1.6 on average (5 too high), and the 12 solutes in cobalt by a factor of 1.6 on average (11 too low). The worst was a magnetic solute, too low by a factor of 4.9 in r²SCAN, but within a quarter in three other functionals. The main method differed from 6 less certain values, among them Ru's only two, by a factor of 2.3 on average. We found no measurement for Rh, Ir or a compound.", "host": {"formula": "Ag", "structure": "fcc", "space group": "Fm-3m (225)", "a, b and c in r²SCAN, Å": [4.105, 4.105, 4.105]}, "defects": [{"defect": "Hf on the Ag site", "the added resistivity in the dilute limit, in µΩ·cm per at.%, as a mean over directions": {"r²SCAN": 11.1, "PBEsol": 11.5, "RPBE": 10.7, "LAK": 10.2}, "the methods' range, as % of their mean": 12, "that resistivity from the small cell, in r²SCAN": {"relaxed": 12.2, "with the host's atoms left on their sites": 12.2, "relaxed, with spin–orbit coupling": 12.1}, "the relaxed defect, in r²SCAN": {"nearest atoms' distances from it, Å (and those of their sites in the perfect crystal)": ["12 Ag at 2.92 (2.90)"], "largest move of a host atom, Å": 0.01, "swelling of the crystal at a fixed number of sites, Å³, from the stress": 3.9, "Bader charge, e": 1.64}, "search": {"starts": 1}}], "series": ["The resistivity of Hf in place of an atom in conductors for wiring", "The resistivity of foreign atoms on the Ag site of Ag"], "structures, in r²SCAN": {"crystal": {"primitive vectors, Å": [[0.0, 2.0523, 2.0523], [2.0523, 0.0, 2.0523], [2.0523, 2.0523, 0.0]], "atoms, Å": ["Ag 0 0 0"], "supercell, in primitive vectors": [[6, 0, 0], [0, 6, 0], [0, 0, 6]]}, "Hf on the Ag site": {"place in the crystal, Å": [0.0, 0.0, 0.0], "nearest atoms, from there": ["Hf 0 0 0", "Ag 2.062 2.062 0", "Ag -2.062 -2.062 0", "Ag 2.062 0 2.062", "Ag 0 -2.062 2.062", "Ag -2.062 0 -2.062", "Ag 0 2.062 -2.062", "Ag 0 2.062 2.062", "Ag -2.062 0 2.062", "Ag -2.062 2.062 0", "Ag 0 -2.062 -2.062", "Ag 2.062 0 -2.062", "Ag 2.062 -2.062 0", "Ag 0 0 4.104", "Ag 0 4.104 0", "Ag -4.104 0 0", "Ag 4.104 0 0", "Ag 0 -4.104 0", "Ag 0 0 -4.104"]}}, "run_times": ["r²SCAN relaxation of the perfect crystal in our DFT code (1 atoms): 7 s on 8 vCPUs (AMD EPYC).", "r²SCAN relaxations from several starts, without symmetry, in our DFT code (64 atoms): 834 s on 16 vCPUs (AMD EPYC 9755).", "r²SCAN search for lower electronic states in our DFT code (64 atoms): 508 s on 16 vCPUs (Intel Xeon).", "PBEsol stresses of the perfect crystal, for its volume, in our DFT code (1 atoms): 8 s on 8 vCPUs (AMD EPYC).", "PBEsol search for lower electronic states in our DFT code (64 atoms): 210 s on 16 vCPUs (AMD EPYC 9755).", "RPBE stresses of the perfect crystal, for its volume, in our DFT code (1 atoms): 8 s on 8 vCPUs (AMD EPYC).", "RPBE search for lower electronic states in our DFT code (64 atoms): 151 s on 16 vCPUs (AMD EPYC).", "r²SCAN relaxation in our DFT code (216 atoms): 224 s on 16 vCPUs (Intel Xeon).", "r²SCAN residual resistivity in our DFT code, in which at least one calculation stopped for want of memory: 550 s on 16 vCPUs (Intel Xeon 6975P-C).", "r²SCAN residual resistivity in our DFT code (216 atoms): 28 s on one H100.", "PBEsol residual resistivity in our DFT code, in which at least one calculation stopped for want of memory: 440 s on 16 vCPUs (Intel Xeon 6975P-C).", "PBEsol residual resistivity in our DFT code (216 atoms): 21 s on one H100.", "RPBE residual resistivity in our DFT code, in which at least one calculation stopped for want of memory: 577 s on 16 vCPUs (AMD EPYC 9755).", "RPBE residual resistivity in our DFT code (216 atoms): 28 s on one H100.", "LAK stresses of the perfect crystal, for its volume, in our DFT code (1 atoms): 7 s on 8 vCPUs (AMD EPYC).", "LAK residual resistivity in our DFT code, in which at least one calculation stopped for want of memory: 238 s on 16 vCPUs (AMD EPYC).", "LAK residual resistivity in our DFT code (216 atoms): 29 s on one H100.", "r²SCAN residual resistivity in our DFT code, 2 runs (64 atoms): 31 to 54 s each on 16 vCPUs (AMD EPYC, Intel Xeon).", "r²SCAN+SOC residual resistivity in our DFT code (64 atoms): 206 s on 16 vCPUs (AMD EPYC).", "r²SCAN single point on the perfect supercell in our DFT code, 2 runs (64 to 216 atoms): 25 to 53 s each on 16 vCPUs (AMD EPYC, Intel Xeon).", "PBEsol single point on the perfect supercell in our DFT code (216 atoms): 50 s on 16 vCPUs (AMD EPYC).", "RPBE single point on the perfect supercell in our DFT code (216 atoms): 50 s on 16 vCPUs (AMD EPYC).", "r²SCAN stresses of the perfect crystal, for its volume, in our DFT code (1 atoms): 6 s on 8 vCPUs (AMD EPYC)."]}